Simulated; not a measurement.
{"fragment": "Ti(N(CH3)2)2Cl2", "formula": "TiC4H12N2Cl2", "covered_by": "CH3CH(CH2)CH3*, 4 in the cell, or 2.9 a nm²", "abbreviations": {"CH3CH(CH2)CH3": "isobutyl, C4H9"}, "face": "Al₃Ti(110)", "about": "Part of a network of reactions for the thermal atomic layer deposition of Al3Ti on itself. The slab was cut from the crystal at rev-vdW-DF2's lattice (a = 3.833, c = 8.610 Å), and is 8.1 Å thick, with its lowest 57% of atoms held and Al outermost. In rev-vdW-DF2 it had the lowest surface energy of 23 endings of 9 low-index faces that aren't polar, each in its smallest cell, at chemical potentials midway between those of the film's equilibria with its two neighbouring solids. In rev-vdW-DF2's tests of this slab with Cl, CO and an adatom, a finer k-mesh than the energies' moved an energy of adsorption by up to 0.03 eV (1.9%), a wider cell (where the site was the same) by 0.007 eV (0.5%), and more held layers by 0.07 eV (4.5%), where the percentages are of those energies' mean size.", "method": "Plane-wave PAW DFT in our DFT code. rev-vdW-DF2 made the structures and vibrations, from starts that learned potentials proposed, and r²SCAN+rVV10, optB88-vdW and RPBE are single points on those structures. optB88-vdW is close kin to rev-vdW-DF2, so their agreement shows little. RPBE has no dispersion, so it binds large fragments too weakly, to the slab and to each other. A star marks what is adsorbed. Energies are electronic, with no zero-point energy unless they say so. PET-MAD ran with D3 dispersion. The slab is Al66Ti18, with its lowest 48 atoms held, in a cell of 1.40 nm² by 32.5 Å, with a dipole correction. Its k-mesh is 2×2 shifted for structures and 3×3 shifted for energies, which are extrapolated from a Gaussian smearing of 0.2 eV. Each energy had a search for lower electronic states. rev-vdW-DF2's also tested for a magnet, and the other methods have spin only where it found one. In a bond or a structure the slab's atoms are marked (s) and the layer's (l), and z is from the slab's highest atom under the layer alone. Atoms count as bonded within 1.22 times the sum of their covalent radii plus 0.1 Å, and hollows of different stacking aren't told apart. Wavenumbers are with the slab held still, so by the reduced mass the stretch of a bond to one of its atoms is too low, by up to about half where that atom is much the lighter. The layer is held still too, so the stretch of a heavy atom's bond to one of its light atoms can be several times too low. The layer's copies are spectators, and whatever the equation names is added to them. Every structure has that same count, which stay whole on the slab but are arranged anew, and its energy is taken against the layer alone, as its own search arranged it, which needn't be the lowest way. What is added can squeeze the spectators into the rest of a small cell, which can cost more than on a wide face at this coverage. Only a metal atom that is added, bare or in a complex, may bond to spectators, and not if one of its ligands is their like. Any other bond to one counts as another species, and so as another step. Whether such a layer would form, or last at a process's temperature, isn't tested here.", "the_layer_alone_in_rev-vdW-DF2": {"copies_by_their_bonds": {"C to 1 Al": 4}}, "known_errors": ["Against 9 binding energies of H, O and small molecules on Ru, Rh and Ir, derived from measurements, the mean absolute error was 0.33 eV (29% of the mean size) in rev-vdW-DF2, 0.49 (43%) in r²SCAN+rVV10, 0.33 (29%) in optB88-vdW and 0.29 (25%) in RPBE. In rev-vdW-DF2, all of them were too strong. RPBE's error is mostly that of NH₃ and two alkanes, which it binds too weakly or not at all. In rev-vdW-DF2, 7 differences between them of over 0.2 eV (0.61 on average) were 25% off, and 100% had the right sign. So rev-vdW-DF2 missed our pass mark (0.2 eV and 25%, with differences under 50% off and 85% right in sign). Trends between faces are barely tested. No measured case had a halogen, a precursor or a large ligand, or was on Mo or a compound.", "In all 26 whole reactions that were checked against tabulated enthalpies (of metal halides, carbonyls and RuO₄), all four methods put the way from the gaseous precursor to the film too far uphill, by a mean 1.6 to 1.9 eV a molecule (47% to 57% of the mean size). Their spread doesn't show this error, and how it's shared among the steps is unknown.", "That check is of clean faces. Among spectators only two values were checked, water's binding among O on Ru and CO's barrier to burning among O on Rh (with 0.44 of a layer, against the measured 0.5), and the mean absolute error was 0.18 eV (20% of the mean size) in rev-vdW-DF2, 0.33 (37%) in r²SCAN+rVV10, 0.18 (21%) in optB88-vdW and 0.27 (30%) in RPBE. These are too few for a pass.", "A lower arrangement may exist. A fragment that is no step's reactant has seldom had such a start.", "Of 161 random states and tops on covered faces, a search twice as long from another seed found one lower by over 0.1 eV for 29 (18%), by 1.12 eV at most, and only a higher one for 25. It found one for 1 of the 2 that had none.", "In 14 random cases with no spin in the narrower cells, VASP's r²SCAN+rVV10 gave the saddles' heights over their two ends within 0.008 eV of this program's on average (1.0% of their mean size), and 0.04 eV at worst."], "search": "The learned potential PET-MAD relaxed 56 starts, and then 32 changes to the lowest. The starts brought the free molecule down onto the layer or into a hole in it, or took its poses from the clean face, so a lower form may lie behind a barrier. Some were set aside, as it broke up (2 starts). Another learned potential relaxed the lowest again. DFT relaxed 8 of the proposed structures. The given state is from one that was taken from the path of a step.", "reaction": "Ti(N(CH3)2)2Cl2(g) → Ti(N(CH3)2)2Cl2*", "its_energy_eV": {"covered": {"rev-vdW-DF2": -1.09, "r²SCAN+rVV10": -1.34, "optB88-vdW": -1.26, "RPBE": 2.39, "range": "3.73 eV, 245% of their mean size (0.25 eV without RPBE)", "signs": "differ, but only by RPBE's"}, "clean": {"rev-vdW-DF2": -2.17, "r²SCAN+rVV10": -2.3, "optB88-vdW": -2.23, "RPBE": -0.17}}, "rise_from_the_clean_face_eV": {"rev-vdW-DF2": 1.08, "r²SCAN+rVV10": 0.96, "optB88-vdW": 0.97, "RPBE": 2.55, "range": "1.59 eV, 114% of their mean size (0.12 eV without RPBE)", "signs": "agree"}, "entrance": {"about": "A rough estimate of what it costs to get through the layer. PET-MAD pressed the molecule through the layer onto the slab and lifted it off in several ways, and DFT relaxed only the highest point of the lowest one or two, with the height of its centre held and springs that keep its bonds from stretching far, which can raise it. A point whose layer then moved by over 0.8 Å is passed over, so the easiest way in may be lower. It lay 2.4 Å from the slab. That is no saddle, it includes any rearranging of the layer, and the factor has no entropy. In rev-vdW-DF2 it takes 0.9 eV/Å to hold it there, so it's on a steep slope, and the top lies elsewhere. The layer moved by up to 0.6 Å in that relaxation, so a point further in may lie higher.", "above_the_free_molecule_eV": {"r²SCAN+rVV10": 0.14, "optB88-vdW": 0.01, "RPBE": 3.11, "signs": "too near zero to tell"}, "°C": [200, 300, 400], "log10_Boltzmann_factor": {"rev-vdW-DF2": [-2.9, -2.4, -2.0], "r²SCAN+rVV10": [-1.5, -1.2, -1.1], "optB88-vdW": [-0.2, -0.1, -0.1], "RPBE": [-33.1, -27.3, -23.3], "range": [32.9, 27.2, 23.2], "range_without_RPBE": [2.7, 2.3, 1.9]}}, "in_rev-vdW-DF2": {"bonded": "Ti to 4 Al and 1 Ti; N to 1 Al (×2); Cl to 1 Al (×2)", "bonded_on_the_clean_face": "Ti to 4 Al and 1 Ti; N to 1 Al (×2); Cl to 1 Al (×2)", "bonds_to_the_slab_Å": {"Ti1–Ti(s)": [2.77], "Ti1–Al(s)": [2.88, 2.92, 2.99, 3.01], "N6–Al(s)": [1.97], "N15–Al(s)": [1.96], "Cl20–Al(s)": [2.46], "Cl21–Al(s)": [2.45]}, "own_bonds_Å": {"Ti1–N6": 2.25, "C2–N6": 1.47, "N6–C7": 1.48, "Ti1–N15": 2.26, "C11–N15": 1.47, "N15–C16": 1.48, "Ti1–Cl20": 2.34, "Ti1–Cl21": 2.32}, "bader_charge_e": "not given, as its basins were doubtful", "work_function_eV": {"the_layer_alone": 4.42, "with_it": 4.07}, "to_the_nearest_spectators_Å": ["H17–H(l) 1.96", "H8–H(l) 2.16", "Cl20–H(l) 2.46"], "structure_Å": "Ti1 0.00 0.00 1.22; C2 2.69 1.33 2.32; H3 3.32 2.23 2.40; H4 3.21 0.59 1.70; H5 2.58 0.90 3.33; N6 1.38 1.69 1.75; C7 0.91 2.84 2.55; H8 1.74 3.55 2.70; H9 0.10 3.38 2.04; H10 0.54 2.52 3.54; C11 -2.65 -1.39 2.27; H12 -2.55 -1.01 3.31; H13 -3.30 -2.29 2.31; H14 -3.15 -0.62 1.68; N15 -1.35 -1.74 1.71; C16 -0.91 -2.94 2.47; H17 -0.04 -3.42 2.01; H18 -0.66 -2.67 3.51; H19 -1.73 -3.69 2.49; Cl20 -1.66 1.44 2.01; Cl21 1.59 -1.46 2.05; Ti(s) 0.03 0.03 -1.55; Al(s) -1.35 -2.10 -0.21; Al(s) 1.41 2.14 -0.17; Al(s) 1.45 -2.14 -0.30; Al(s) -1.38 2.20 -0.31; H(l) 1.26 -4.87 1.89; H(l) 1.91 5.60 2.03; H(l) -3.30 2.57 3.47"}, "run_times": ["a search for a fragment's layers with the learned potential PET-MAD (214 atoms): 10,254 s on 16 vCPUs (AMD EPYC).", "anneals by molecular dynamics, and relaxations with a learned potential, and not DFT (136 atoms): 94 s on one shared H100.", "relaxations with a learned potential, and not DFT, 2 runs (136 to 157 atoms): 2 s each on one shared H100.", "rev-vdW-DF2 relaxation of a slab in our DFT code, 13 runs (136 to 157 atoms): 94 to 775 s each on 16 vCPUs (AMD EPYC, Intel Xeon).", "rev-vdW-DF2 single point on a slab in our DFT code, with a search for lower electronic states, 6 runs (136 to 157 atoms): 28 to 906 s each on 16 vCPUs (AMD EPYC, Intel Xeon).", "a search for a fragment's poses with the learned potential PET-MAD (105 atoms): 1,803 s on 16 vCPUs (Intel Xeon).", "a search for a fragment's poses among spectators with the learned potential PET-MAD (157 atoms): 2,258 s on 16 vCPUs (Intel Xeon).", "r²SCAN+rVV10 single point on a slab in our DFT code, with a search for lower electronic states, 4 runs (136 to 157 atoms): 108 to 324 s each on 16 vCPUs (AMD EPYC, Intel Xeon).", "optB88-vdW single point on a slab in our DFT code, with a search for lower electronic states, 4 runs (136 to 157 atoms): 45 to 116 s each on 16 vCPUs (AMD EPYC, Intel Xeon).", "RPBE single point on a slab in our DFT code, with a search for lower electronic states, 4 runs (136 to 157 atoms): 49 to 151 s each on 16 vCPUs (AMD EPYC, Intel Xeon).", "rev-vdW-DF2 force constants of an adsorbate by finite differences in our DFT code, 4 runs (157 atoms): 782 to 2,159 s each on 16 vCPUs (Intel Xeon).", "rev-vdW-DF2 relaxation with a molecule's height held in our DFT code, with the learned potential PET-MAD choosing the steps, 2 runs (157 atoms): 370 to 474 s each on 16 vCPUs (AMD EPYC, Intel Xeon)."]}